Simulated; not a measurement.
{"formula": "MgSi", "space_group": "P2_1/m", "property": "relaxed structure and formation energy", "method": {"name": "r²SCAN", "program": "dft", "known_error": "On alloys and other crystals with few anions or none in our tests, it missed measured formation enthalpies by 0.05 eV per atom and volumes by 1.5% on average. Its competing phases and elements may have used any of our builds. Put on one zero, their energies agreed within 0.13 meV per atom in nine of ten, but about one magnetic run in fifty ended in another state."}, "notes": ["A learned potential took the relaxation's first steps, and DFT finished it. No distortion of lower symmetry was looked for, except any that an order of spins or orbitals brings, so the crystal may be unstable against one.", "The hull is built from a list of measured and predicted phases of these elements, in the same method. Most of those were relaxed by a learned potential and then loosely by DFT, which in a few left the potential's cell as it was.", "The states at the Fermi level are averaged over about 0.1 eV.", "The formation energy is relative to hcp Mg and diamond Si.", "The relaxed crystal is itself among the listed phases, one from the Materials Project."], "values": {"formation_energy_eV_per_atom": -0.02, "energy_above_hull_meV_per_atom": 133, "cohesive_energy_eV_per_atom": 3.21, "band_gap_eV": 0.0, "states_at_fermi_level_per_eV_per_atom": 0.19, "unenhanced_sommerfeld_coefficient_mJ_per_K2_per_mol_of_atoms": 0.46, "density_g_per_cm3": 2.28, "volume_Å3_per_atom": 19.05, "magnetic_order": "none", "dimensions_of_bonding": 3, "is_polar": false, "nearest_neighbours_Å": {"Si–Si": 2.38, "Mg–Si": 2.69}, "neighbours": {"Mg": "6 Si at 2.69 to 2.97 Å and 4 Mg (2 at 3.25 and 2 at 3.48 Å) [1 more Si at 3.38 Å]", "Si": "2 Si at 2.38 Å (99° apart) and 6 Mg at 2.69 to 2.97 Å [1 more Mg at 3.38 Å]"}, "lowest_mixture_of_other_formulas": [{"formula": "Mg2Si", "space_group": "Fm-3m", "share_of_atoms": 0.75, "formation_energy_eV_per_atom": -0.204, "structure_is_from": "the Materials Project"}, {"formula": "Si", "share_of_atoms": 0.25}], "energy_above_that_mixture_meV_per_atom": 133}, "structure": {"cell": {"a": 4.43, "b": 3.615, "c": 5.129, "beta": 111.95}, "sites": [["Mg", "2e", 0.1653, 0.25, 0.2813], ["Si", "2e", 0.3749, 0.25, 0.8468]], "relaxed_in": "r²SCAN", "before_relaxation": {"source": "a calculated one from the Open Quantum Materials Database", "space_group": "P2_1/m", "cell": {"a": 4.413, "b": 3.614, "c": 5.155, "beta": 111.25}, "sites": [["Mg", "2e", 0.1631, 0.25, 0.2834], ["Si", "2e", 0.378, 0.25, 0.8458]]}}, "notes_on_the_results": {"notes": ["Another structure of this formula, one built by analogy with a form of SrSi, in space group Pnma, lies 17 meV per atom below the crystal. That structure has a formation energy of −0.037 eV per atom and 18.9 Å³ per atom, and is listed with 8 atoms in its primitive cell. On its own mesh of k-points, that structure's gap is zero in r²SCAN.", "No moments survive from a start with parallel spins.", "Its electrons could fill whole bands, but these overlap the next by at least 1.68 eV."]}, "run_times": {"relaxation_and_ground_state": ["The learned potential PET-MAD, first guess at the structure, which DFT may not use (4 atoms): 12 s on 4 vCPUs (AMD EPYC).", "r²SCAN single point, 3 runs (4 atoms): from 6 s (420 k-points, light settings) to 11 s (420 k-points, spin-polarised, light settings) on 4 vCPUs (AMD EPYC), summing to 25 s.", "r²SCAN relaxation (4 atoms, 490 k-points, 10 steps): 20 s on 4 vCPUs (AMD EPYC).", "r²SCAN relaxation (4 atoms, 2,808 k-points, 8 steps): 27 s on 16 vCPUs (AMD EPYC).", "r²SCAN single point with band energies (4 atoms, 576 k-points, bands at 734 k-points): 6 s on 16 vCPUs (AMD EPYC).", "Together these used 13 vCPU-minutes."]}}